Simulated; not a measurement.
{"material": "amorphous Sb₄₆Se₅₄", "family": "infrared chalcogenide glasses", "design": {"base": "Se", "second": "Sb", "second_percent": 46, "third": null, "third_percent": 0, "fourth": null, "fourth_percent": 0}, "nominal_atomic_percent": {"Sb": 46.0, "Se": 54.0}, "method": "One cell of this glass, which learned potentials quenched from the melt and DFT then relaxed. One cell's values scatter about the glass's. The melts were cooled under a load, which was chosen to bring six trial glasses near their measured densities. So fast a quench leaves more disorder than a real glass has, and the composition may really crystallise or unmix. VASP then calculated the cells in r²SCAN+rVV10 at one k-point, without spin. A cell counts as relaxed if no force is over 0.15 eV/Å. A learned potential proposes how the ions follow a strain or a field, and directions in which it slides are pinned. That can leave one cell's modulus a fifth too high. The moduli are Voigt's averages, an upper bound. Neighbours are counted within 0.4 Å of the sum of their covalent radii but not across four-membered rings, and their means are over the atoms. The mean bond length averages each kind of bond's median. The formation energy is from the elements' crystals and molecules, whose runs had their own cutoff and k-meshes, with no correction. The electrons' responses are plain r²SCAN's. The spectrum is of independent electrons on a finer mesh, with the empty bands raised by HSE06's shift. Tauc's line is fitted where α is 100,000 to 400,000 per cm. The index is at 1550 nm, from that spectrum alone. The index leaves out the defects' absorption, below the Tauc gap or under 0.25 eV in r²SCAN. A nearly gapless cell's index can be a fifth from the others'.", "check_against_measurements": {"summary": "Against measurements on chalcogenide films and glasses, this method's mean error, and its root-mean-square error in a change, were: density 3% low and 4% (32 cases, and 1 with no value); Young's modulus 14% low and 20% (32 cases); index 7% high and 11% (18 cases); dielectric constant κ 4% high and 24% (8 cases, and 2 with no value); Tauc gap 22% low and 29% (27 cases). Over amorphous materials of all sorts, they were 1% high and 2% for 50 bond lengths, and 1% high and 13% for 53 coordination numbers. Between like materials the Tauc gap did no better than predicting no change. There were too few cases to judge dielectric constant κ. No formation energy or thermal conductivity was compared.", "properties": {"density": {"bar": "met", "least_change_taken_as_resolved": "10%"}, "Young's modulus": {"bar": "missed, with an error in a change of 20%, against a bar of 13% and 44% for predicting no change", "least_change_taken_as_resolved": "22%"}, "refractive index": {"bar": "missed, with an error in a change of 11%, against a bar of 3.5% and 22% for predicting no change", "least_change_taken_as_resolved": "13%"}, "mean bond length": {"bar": "missed, with an error in a change of 2.7% among films, against a bar of 2% and 22% for predicting no change", "least_change_taken_as_resolved": "4%"}, "mean coordination number": {"bar": "missed, with an error in a change of 13% (15% among films), against a bar of 10% and 69% for predicting no change", "least_change_taken_as_resolved": "17%"}}, "failed": {"Tauc gap, between like materials": "an error in a change of 29%, against a bar of 9% and 24% for predicting no change"}}, "atoms_in_the_cell": {"Sb": 46, "Se": 54}, "density_g_per_cm3": 5.279, "youngs_modulus_gpa": 17.524, "mean_coordination": 2.54, "mean_bond_length_angstrom": 2.673, "formation_energy_ev_per_atom": -0.155, "static_dielectric_constant": 24.624, "refractive_index": 3.554, "tauc_gap_ev": 1.095, "bulk_modulus_gpa": 15.514, "shear_modulus_gpa": 6.68, "electronic_dielectric_constant": 11.381, "hse06_gap_between_levels_at_gamma_ev": 1.25, "failures": [], "structure_from_the_learned_potential": {"cubic_cell_side_angstrom": 14.517, "positions_angstrom": {"Sb": [[9.064, 10.893, 9.009], [1.176, 6.472, 4.006], [1.894, 9.264, 11.26], [11.308, 9.516, 6.186], [11.841, 13.878, 5.892], [10.572, 3.046, 5.147], [14.068, 10.065, 0.904], [11.316, 11.109, 12.584], [2.02, 12.811, 11.207], [1.373, 11.296, 2.793], [1.251, 2.544, 12.268], [7.682, 2.644, 13.502], [12.21, 2.984, 2.32], [9.546, 0.09, 7.57], [8.905, 13.954, 11.508], [2.762, 12.833, 5.1], [5.087, 7.26, 7.388], [4.287, 7.186, 11.734], [8.854, 7.146, 8.121], [4.49, 0.697, 11.556], [13.559, 4.764, 6.687], [5.924, 12.23, 3.326], [4.25, 8.677, 1.653], [1.721, 2.01, 2.238], [9.533, 13.874, 1.771], [0.795, 11.357, 6.685], [7.108, 3.5, 7.908], [4.834, 10.875, 5.65], [5.302, 0.773, 1.608], [11.781, 2.67, 12.931], [5.572, 12.408, 9.129], [8.129, 10.89, 0.336], [0.441, 7.121, 8.985], [0.549, 0.486, 8.981], [10.981, 5.679, 2.335], [8.119, 2.415, 3.736], [3.565, 0.748, 6.403], [8.242, 7.776, 2.516], [11.049, 6.843, 11.883], [3.862, 4.061, 14.019], [13.334, 14.269, 0.88], [13.403, 3.731, 10.8], [4.994, 5.209, 3.919], [0.481, 6.449, 14.379], [9.952, 2.93, 7.967], [5.125, 5.423, 9.635]], "Se": [[13.317, 7.76, 12.819], [7.677, 5.413, 10.132], [6.792, 0.194, 13.864], [10.39, 4.903, 13.437], [4.633, 11.284, 1.29], [7.213, 8.464, 0.193], [0.331, 0.008, 3.062], [13.715, 3.591, 0.098], [13.944, 7.383, 6.559], [5.487, 6.041, 13.771], [10.038, 1.91, 1.118], [2.981, 5.616, 2.205], [11.818, 12.941, 2.519], [6.407, 12.726, 6.748], [10.74, 13.586, 9.691], [10.891, 5.608, 4.978], [3.727, 10.975, 11.925], [8.217, 10.987, 2.958], [5.439, 3.096, 11.986], [2.672, 9.19, 3.729], [8.359, 5.217, 2.08], [14.379, 12.301, 14.021], [13.85, 7.149, 2.259], [10.596, 9.995, 0.293], [1.671, 8.932, 14.352], [8.946, 10.537, 11.601], [6.192, 0.401, 9.608], [14.16, 0.611, 12.151], [3.691, 2.011, 3.971], [0.122, 4.053, 4.384], [9.137, 2.037, 11.33], [13.426, 12.892, 7.814], [11.863, 5.641, 9.732], [3.537, 5.512, 6.014], [8.902, 8.721, 5.837], [1.078, 1.41, 6.614], [10.199, 11.845, 5.859], [2.643, 8.547, 8.661], [12.947, 2.05, 8.876], [7.209, 8.867, 9.137], [13.951, 10.99, 4.502], [1.148, 4.739, 8.345], [2.143, 5.758, 11.875], [7.277, 5.738, 6.463], [10.807, 13.588, 13.286], [5.713, 3.31, 1.253], [3.042, 0.569, 0.369], [2.718, 2.115, 10.072], [8.818, 14.456, 4.249], [3.016, 12.889, 8.705], [0.177, 11.138, 10.534], [5.88, 7.871, 3.754], [6.414, 2.256, 5.669], [11.226, 9.475, 8.838]]}}, "structure_relaxed_by_dft": {"cubic_cell_side_angstrom": 14.586, "positions_angstrom": {"Sb": [[8.957, 10.935, 8.994], [1.462, 6.427, 4.278], [2.196, 9.725, 11.176], [11.203, 9.58, 6.123], [11.777, 13.962, 5.85], [10.645, 3.05, 5.237], [14.209, 9.322, 1.278], [11.332, 11.114, 12.649], [1.352, 13.06, 12.576], [1.394, 11.051, 2.786], [1.166, 2.424, 12.409], [7.689, 2.652, 13.391], [12.224, 2.915, 2.29], [9.445, 0.154, 7.53], [8.939, 13.981, 11.6], [2.78, 13.025, 5.06], [5.052, 7.026, 7.268], [4.347, 7.257, 11.773], [8.814, 7.168, 8.185], [4.15, 0.422, 11.284], [13.563, 4.948, 6.718], [5.739, 12.278, 3.22], [4.48, 8.487, 1.755], [1.849, 2.206, 2.053], [9.651, 13.963, 1.643], [0.787, 11.629, 6.694], [7.134, 3.45, 8.027], [4.762, 10.934, 5.61], [5.535, 0.943, 1.769], [11.908, 2.899, 12.885], [5.6, 12.306, 9.101], [7.987, 10.984, 0.264], [0.385, 7.491, 8.901], [0.526, 0.596, 8.977], [11.134, 5.664, 2.294], [8.178, 2.509, 3.806], [3.73, 0.318, 7.01], [8.367, 7.962, 2.565], [11.074, 6.956, 11.792], [4.028, 3.896, 13.974], [13.449, 14.47, 0.977], [13.695, 4.122, 10.904], [4.826, 4.455, 4.025], [0.654, 6.474, 13.89], [9.999, 2.964, 8.018], [5.094, 5.395, 9.688]], "Se": [[13.44, 7.823, 12.564], [7.636, 5.397, 10.2], [7.041, 0.232, 14.127], [10.478, 5.024, 13.432], [4.543, 11.158, 1.261], [7.199, 8.512, 0.214], [0.47, 0.239, 3.026], [13.727, 3.511, 0.143], [13.987, 7.559, 6.462], [5.537, 6.002, 13.73], [10.103, 1.954, 1.061], [3.038, 5.517, 2.338], [11.944, 13.109, 2.566], [6.343, 12.84, 6.681], [10.596, 13.572, 9.575], [10.976, 5.62, 4.97], [4.045, 11.271, 11.831], [8.144, 11.214, 2.862], [5.389, 2.827, 11.934], [2.838, 9.125, 3.877], [8.54, 5.403, 2.045], [14.39, 12.231, 14.559], [14.079, 7.114, 2.597], [10.496, 10.2, 0.344], [1.759, 8.81, 14.382], [8.952, 10.623, 11.613], [6.314, 0.161, 9.792], [14.19, 0.4, 12.074], [3.673, 2.024, 3.944], [0.094, 4.121, 4.488], [9.178, 1.986, 11.3], [13.391, 13.071, 7.775], [11.634, 5.662, 9.673], [3.54, 5.058, 6.232], [8.792, 8.726, 5.82], [1.366, 1.469, 6.703], [10.123, 11.925, 5.817], [2.661, 8.804, 8.572], [13.094, 2.288, 9.1], [7.105, 8.864, 9.127], [14.05, 10.977, 4.565], [1.058, 5.047, 8.447], [2.183, 5.802, 11.807], [7.291, 5.646, 6.509], [11.068, 13.671, 13.158], [5.918, 3.46, 1.193], [3.348, 0.757, 0.343], [2.581, 2.236, 10.112], [8.688, 14.549, 4.038], [3.088, 13.204, 8.997], [0.269, 11.524, 10.815], [6.073, 7.953, 3.771], [6.516, 2.123, 5.759], [11.116, 9.499, 8.772]]}}, "run_times": ["melt and quench on a learned NEP in LAMMPS, and an anneal on PET-MAD-S 1.6, 6 runs (100 atoms): 689 to 873 s each on 4 vCPUs (Intel Xeon).", "r²SCAN+rVV10 relaxation in VASP, 6 runs (100 atoms): 651 to 1,660 s each on 16 vCPUs (AMD EPYC, Intel Xeon).", "r²SCAN response to a field in VASP, 4 runs (100 atoms): 1,542 to 2,703 s each on 16 vCPUs (AMD EPYC).", "r²SCAN+rVV10 force constants in VASP, 4 runs (100 atoms): 620 to 738 s each on 16 vCPUs (AMD EPYC, Intel Xeon).", "r²SCAN+rVV10 elastic constants in VASP, 6 runs (100 atoms): 554 to 1,279 s each on 16 vCPUs (AMD EPYC).", "HSE06 levels in VASP, 4 runs (100 atoms): 169 to 247 s each on 16 vCPUs (AMD EPYC, Intel Xeon).", "r²SCAN optical spectrum in VASP, 4 runs (100 atoms): 412 to 584 s each on 16 vCPUs (AMD EPYC, Intel Xeon)."]}